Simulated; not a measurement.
{"material": "amorphous SiO₂/largely crystalline HfO₂ with an oxide layer of 75% Zr and 25% Hg", "family": "dipole layers between amorphous silica and largely crystalline hafnia", "design": {"dopant": "Zr", "codopant": "Hg", "share": 25}, "added_cations_1e14_per_cm2": {"Hg": 1.81, "Zr": 5.44}, "method": "Learned potentials made this structure. NEP89 quenched the two films, and PET-MAD relaxed them, and then, with every mass set to 25 u, melted the middle of the stack at 5000 K, held it at 3200 K for 4.5 ps, cooled it to 1400 K in 9 ps and then to 100 K, and relaxed it. r²SCAN at 500 eV (PAW, Γ point, dipole correction) then relaxed it for up to 12 steps, towards 0.12 eV/Å. Atoms tagged 0 stayed where the potentials put them, and those tagged 2 moved as one body. The undoped stacks' and crystalline oxides' values were calculated beforehand in the DFT code, with the same PAW files. A threshold shift is the vacuum step of a blank, which is the same stack with a layer of HfO₂, less this stack's.", "check_against_measurements": "This method missed its check: for six elements, differences between mean shifts were 0.32 V off, where 0.25 was allowed and predicting no change gives 0.44. That supports a large change's direction, and not its size. The other quantities are unchecked. No measured shift was compared for Hg. No measured shift was compared for Zr.", "limits": "There is no silicon channel, gate metal or fixed charge, and the layer was put at the interface by hand. The potentials have no explicit long-range electrostatics. PET-MAD's energies favour large dipoles more than r²SCAN's do, so it probably exaggerates differences between layers. The slab's free faces can set its gap. The melt's height is fixed by an assumed volume for each oxide, which the added thickness mostly repeats.", "note": "This is one small glass. Its step scatters from glass to glass by 0.6 to 1.2 V, depending on the layer, so only the mean of many is a prediction. A state's shares are as the DFT code divides it among the atoms, and another division would give other shares.", "zero_of_the_shifts": "The blank only adds HfO₂ to HfO₂, which should shift nothing, yet its vacuum step lies 0.26 ± 0.05 V from that of the stack with no layer, for an unknown cause. So the zero of these shifts is unsure by about that much, and those from the blank were mostly more negative than the measured ones.", "threshold_shift_of_all_cells_V": {"mean": -0.465, "standard_error": 0.078, "cells": 104, "mean_from_the_stack_with_no_layer": -0.166}, "r2SCAN": {"vacuum_step_hafnia_less_silica_eV": -1.467, "slab_gap_eV": 3.903, "highest_filled_state_shares": {"O": 0.88, "Si": 0.0, "Hf": 0.04, "Zr": 0.02, "Hg": 0.06}, "lowest_empty_state_shares": {"O": 0.44, "Si": 0.01, "Hf": 0.05, "Zr": 0.2, "Hg": 0.31}, "threshold_shift_V": 0.551, "largest_force_left_eV_per_angstrom": 0.115, "dopants": {"Hg": {"effective_coordination_number": 2.11, "oxygen_bond_angstrom": 2.051, "share_of_its_oxygens_on_Si": 0.25, "share_of_its_oxygens_on_Hf": 0.5}, "Zr": {"effective_coordination_number": 5.43, "oxygen_bond_angstrom": 2.086, "share_of_its_oxygens_on_Si": 0.27, "share_of_its_oxygens_on_Hf": 0.62}}, "Si_O_Si_bridges": 43, "oxygens_on_one_Si": 10, "O_O_bonds": 0}, "structure_from_the_learned_potentials": {"cell_angstrom": [10.5, 10.5, 29.0], "elements": "O O O O O O O O O O Si O O Si O Si O Si Si Si O O Si O Si Si O O O O O O O O O Si Si Si Si O O O O Si Si Si Si O O O O O O Si O Si Si Si O Si Si O O O Si O O O O O O O O O Hf O O Hf O O O O Hf Hf O Hf Hf O O O O O O O Hf Hf Hf O O O Hf O O O O Hf O O O O O Hf Hf O O O O Hf O O O Hf Hf O O Hf Hf O O O Hf O Hf O O Hf Hf O Hf O Hf O O O O O O Zr O O O Zr O O Zr O O O O Zr O Zr Hg Hg O Zr", "tags": "1111110101100110011011001100011111101000000011001010110101000101010000002122121222221111211211111221122111122212122222112121221122222111112122111111111111111111111111", "positions_angstrom": [[0.977, 2.896, 11.521], [3.155, 6.239, 12.546], [9.422, 10.034, 10.843], [1.253, 0.59, 10.137], [9.948, 4.875, 11.119], [8.986, 2.099, 15.326], [4.453, 9.65, 6.797], [9.503, 0.176, 13.447], [8.537, 1.467, 6.349], [8.248, 6.818, 10.916], [4.156, 5.745, 11.416], [7.376, 3.233, 5.036], [0.946, 4.693, 7.038], [4.063, 2.99, 12.157], [5.589, 0.069, 10.59], [6.876, 3.673, 8.959], [5.668, 2.308, 6.561], [5.806, 0.511, 12.149], [1.758, 2.147, 10.341], [7.638, 4.477, 6.077], [7.587, 4.588, 10.032], [6.966, 2.106, 9.443], [7.037, 1.801, 5.821], [3.736, 7.984, 8.856], [9.846, 1.66, 14.03], [10.404, 10.314, 9.591], [4.227, 7.091, 6.45], [0.634, 2.072, 6.629], [2.06, 8.692, 6.931], [7.865, 8.762, 12.604], [4.872, 4.335, 11.707], [3.514, 5.647, 9.896], [7.405, 0.739, 12.203], [3.272, 2.282, 10.913], [9.434, 6.773, 13.202], [10.15, 5.696, 7.061], [8.051, 7.16, 12.509], [1.544, 3.213, 7.367], [5.978, 0.838, 9.208], [6.539, 0.26, 5.444], [0.088, 8.867, 8.763], [5.784, 6.479, 8.426], [7.687, 3.846, 7.575], [4.573, 2.698, 7.687], [6.312, 5.944, 14.946], [4.601, 6.796, 9.458], [0.469, 8.68, 7.181], [9.09, 5.178, 5.936], [5.215, 6.938, 10.972], [5.279, 3.87, 8.601], [6.905, 6.481, 13.517], [10.352, 9.984, 6.405], [5.201, 10.043, 13.31], [8.587, 10.159, 12.222], [9.738, 0.863, 8.536], [0.039, 3.93, 12.294], [5.798, 6.813, 6.819], [8.89, 5.554, 10.094], [4.536, 1.378, 8.642], [9.944, 0.983, 6.935], [3.575, 8.362, 7.267], [2.932, 4.262, 16.232], [6.461, 5.6, 5.99], [9.49, 2.918, 13.019], [6.073, 9.755, 6.66], [5.214, 1.955, 12.542], [9.519, 5.755, 8.554], [6.605, 8.215, 6.508], [3.15, 3.108, 7.026], [6.627, 10.364, 8.076], [1.504, 2.949, 8.954], [10.481, 7.232, 6.664], [4.753, 1.158, 22.147], [10.34, 10.491, 16.717], [1.251, 7.88, 23.537], [1.248, 9.134, 21.953], [3.036, 10.22, 20.379], [6.5, 5.295, 22.436], [6.439, 5.015, 20.248], [1.253, 6.408, 22.149], [6.499, 3.92, 23.906], [8.247, 9.136, 21.954], [10.001, 5.297, 22.436], [4.753, 2.628, 23.538], [9.906, 8.113, 15.697], [1.215, 3.549, 19.869], [10.116, 0.909, 18.494], [10.044, 2.449, 20.198], [8.25, 6.411, 22.146], [8.097, 4.918, 18.282], [4.645, 10.309, 18.349], [1.254, 3.882, 21.957], [6.602, 2.518, 16.985], [6.435, 10.227, 20.25], [2.999, 6.222, 18.581], [1.246, 8.767, 19.898], [3.009, 1.06, 18.838], [3.003, 1.48, 23.964], [3.0, 3.921, 23.915], [1.324, 2.13, 18.305], [8.293, 3.562, 19.852], [9.996, 1.482, 23.964], [3.003, 6.732, 23.964], [4.425, 2.383, 18.159], [8.875, 2.475, 18.093], [6.5, 6.414, 18.377], [9.894, 5.016, 20.223], [6.5, 9.172, 23.912], [8.251, 1.163, 22.138], [4.751, 6.41, 22.145], [4.656, 7.441, 18.252], [9.998, 0.046, 22.437], [4.828, 3.666, 19.812], [6.5, 6.729, 23.963], [10.001, 6.731, 23.962], [4.757, 9.135, 21.952], [4.748, 3.883, 21.955], [3.0, 0.046, 22.436], [6.502, 7.74, 19.952], [10.081, 10.204, 20.21], [1.25, 1.158, 22.153], [4.753, 8.863, 19.823], [4.752, 7.88, 23.536], [9.703, 5.19, 16.343], [3.001, 9.173, 23.905], [8.251, 2.63, 23.533], [10.35, 6.328, 14.842], [6.555, 2.436, 19.771], [8.251, 3.888, 21.951], [6.505, 1.479, 23.961], [8.25, 7.88, 23.538], [9.999, 3.923, 23.908], [6.503, 0.043, 22.436], [3.16, 5.034, 20.205], [4.716, 5.61, 14.931], [9.936, 6.169, 18.509], [8.244, 8.887, 19.818], [8.315, 7.502, 18.246], [1.251, 2.631, 23.541], [2.943, 9.589, 15.761], [3.002, 5.293, 22.441], [9.996, 9.173, 23.909], [10.051, 7.659, 19.984], [3.008, 2.496, 20.247], [1.578, 10.046, 18.36], [4.376, 1.781, 15.484], [8.202, 10.386, 18.431], [4.686, 10.383, 15.209], [6.669, 6.795, 16.27], [3.203, 3.478, 13.428], [4.877, 4.913, 18.081], [4.918, 3.534, 16.308], [1.716, 6.852, 15.173], [1.233, 5.028, 18.466], [6.408, 0.913, 18.29], [6.379, 10.176, 16.318], [0.739, 4.8, 13.538], [2.936, 7.651, 20.036], [6.77, 4.391, 15.336], [8.332, 3.545, 16.449], [0.898, 1.425, 14.393], [1.171, 9.03, 16.476], [1.744, 2.729, 15.609], [8.135, 9.158, 15.954], [1.249, 7.508, 17.991], [2.806, 5.332, 14.25]]}, "structure_after_r2SCAN": {"cell_angstrom": [10.5, 10.5, 29.0], "elements": "O O O O O O O O O O Si O O Si O Si O Si Si Si O O Si O Si Si O O O O O O O O O Si Si Si Si O O O O Si Si Si Si O O O O O O Si O Si Si Si O Si Si O O O Si O O O O O O O O O Hf O O Hf O O O O Hf Hf O Hf Hf O O O O O O O Hf Hf Hf O O O Hf O O O O Hf O O O O O Hf Hf O O O O Hf O O O Hf Hf O O Hf Hf O O O Hf O Hf O O Hf Hf O Hf O Hf O O O O O O Zr O O O Zr O O Zr O O O O Zr O Zr Hg Hg O Zr", "tags": "1111110101100110011011001100011111101000000011001010110101000101010000002122121222221111211211111221122111122212122222112121221122222111112122111111111111111111111111", "positions_angstrom": [[0.972, 2.739, 11.507], [3.527, 6.25, 12.722], [9.394, 9.941, 10.762], [1.288, 0.54, 10.087], [10.018, 4.765, 11.032], [9.064, 1.705, 15.244], [4.453, 9.65, 6.797], [9.802, 0.114, 13.236], [8.537, 1.467, 6.349], [8.345, 6.769, 10.93], [4.392, 5.745, 11.486], [7.376, 3.233, 5.036], [0.946, 4.693, 7.038], [4.178, 2.926, 12.088], [5.66, -0.004, 10.551], [6.876, 3.673, 8.959], [5.668, 2.308, 6.561], [5.868, 0.383, 12.114], [1.798, 2.094, 10.304], [7.638, 4.477, 6.077], [7.601, 4.576, 10.035], [6.957, 2.109, 9.459], [7.037, 1.801, 5.821], [3.736, 7.984, 8.856], [10.026, 1.549, 13.964], [10.41, 10.298, 9.568], [4.227, 7.091, 6.45], [0.634, 2.072, 6.629], [2.06, 8.692, 6.931], [8.214, 8.549, 12.768], [5.021, 4.269, 11.669], [3.582, 5.696, 10.04], [7.465, 0.484, 12.31], [3.315, 2.279, 10.861], [9.157, 6.115, 13.304], [10.15, 5.696, 7.061], [8.04, 6.95, 12.526], [1.544, 3.213, 7.367], [5.978, 0.838, 9.208], [6.539, 0.26, 5.444], [0.088, 8.867, 8.763], [5.784, 6.479, 8.426], [7.687, 3.846, 7.575], [4.573, 2.698, 7.687], [6.454, 5.654, 14.823], [4.632, 6.827, 9.487], [0.469, 8.68, 7.181], [9.09, 5.178, 5.936], [5.382, 6.956, 10.944], [5.279, 3.87, 8.601], [6.715, 6.402, 13.379], [10.352, 9.984, 6.405], [5.204, 9.87, 13.184], [8.723, 9.996, 12.223], [9.738, 0.863, 8.536], [0.113, 3.862, 12.241], [5.798, 6.813, 6.819], [8.931, 5.501, 10.081], [4.536, 1.378, 8.642], [9.944, 0.983, 6.935], [3.575, 8.362, 7.267], [3.087, 4.205, 16.31], [6.461, 5.6, 5.99], [9.609, 2.92, 13.118], [6.073, 9.755, 6.66], [5.309, 1.851, 12.453], [9.519, 5.755, 8.554], [6.605, 8.215, 6.508], [3.15, 3.108, 7.026], [6.627, 10.364, 8.076], [1.504, 2.949, 8.954], [10.481, 7.232, 6.664], [4.948, 0.665, 21.959], [10.503, 10.111, 16.532], [1.446, 7.386, 23.349], [1.443, 8.64, 21.766], [3.228, 9.746, 20.181], [6.694, 4.802, 22.248], [6.648, 4.547, 20.087], [1.448, 5.914, 21.961], [6.694, 3.427, 23.719], [8.442, 8.642, 21.766], [10.195, 4.803, 22.249], [4.947, 2.134, 23.35], [10.011, 7.863, 15.424], [1.394, 3.084, 19.698], [10.267, 0.486, 18.309], [10.229, 1.985, 20.007], [8.445, 5.917, 21.959], [8.287, 4.506, 18.121], [4.852, 9.908, 18.164], [1.448, 3.389, 21.769], [6.726, 2.252, 16.82], [6.627, 9.777, 20.06], [3.196, 5.71, 18.321], [1.445, 8.302, 19.7], [3.186, 0.618, 18.65], [3.197, 0.987, 23.776], [3.195, 3.428, 23.727], [1.504, 1.711, 18.101], [8.47, 3.123, 19.672], [10.19, 0.988, 23.776], [3.197, 6.238, 23.777], [4.558, 1.996, 17.978], [8.987, 2.04, 17.917], [6.701, 6.008, 18.22], [10.068, 4.544, 20.07], [6.695, 8.678, 23.724], [8.446, 0.67, 21.95], [4.945, 5.917, 21.957], [4.846, 7.01, 18.053], [10.193, -0.448, 22.25], [5.013, 3.211, 19.639], [6.694, 6.236, 23.776], [10.195, 6.238, 23.775], [4.951, 8.641, 21.764], [4.942, 3.39, 21.768], [3.195, -0.448, 22.249], [6.681, 7.302, 19.783], [10.254, 9.75, 20.013], [1.444, 0.665, 21.966], [4.923, 8.412, 19.617], [4.947, 7.386, 23.348], [9.929, 4.829, 16.232], [3.196, 8.679, 23.718], [8.445, 2.136, 23.345], [10.42, 6.03, 14.758], [6.73, 1.991, 19.592], [8.445, 3.394, 21.763], [6.7, 0.985, 23.773], [8.444, 7.387, 23.35], [10.194, 3.43, 23.72], [6.698, -0.45, 22.248], [3.363, 4.559, 19.984], [4.881, 5.263, 14.975], [10.132, 5.757, 18.392], [8.43, 8.457, 19.64], [8.526, 7.089, 18.099], [1.445, 2.138, 23.353], [3.069, 9.323, 15.636], [3.196, 4.8, 22.253], [10.19, 8.679, 23.721], [10.245, 7.203, 19.868], [3.177, 2.008, 20.087], [1.746, 9.62, 18.183], [4.412, 1.55, 15.336], [8.367, 9.958, 18.239], [4.772, 10.154, 15.095], [6.908, 6.45, 16.143], [3.333, 3.384, 13.38], [5.128, 4.498, 17.942], [5.083, 3.248, 16.147], [1.798, 6.667, 15.124], [1.391, 4.598, 18.352], [6.61, 0.527, 18.106], [6.538, 9.982, 16.101], [0.945, 4.763, 13.361], [3.116, 7.178, 19.796], [6.988, 4.099, 15.077], [8.461, 3.224, 16.297], [1.077, 1.433, 14.369], [1.331, 8.629, 16.301], [1.847, 2.679, 15.69], [8.287, 8.954, 15.722], [1.364, 7.081, 17.814], [2.953, 5.194, 14.254]]}, "run_times": ["melt and quench of 2 cells with the learned potential PET-MAD, 64 runs (166 atoms): 2,075 to 6,027 s each on 4 vCPUs (AMD EPYC, Intel Xeon).", "r²SCAN relaxation, 120 runs (166 atoms): 161 to 1,134 s each on 16 vCPUs (AMD EPYC, Intel Xeon).", "HSE06 single point, 3 runs (166 atoms): 475 to 554 s each on 16 vCPUs (AMD EPYC)."]}